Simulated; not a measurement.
{"film": "amorphous TiO₂", "guest": "Ir", "method": "Plane-wave PAW DFT in our DFT code, at Γ, in fixed periodic cells with one added atom of the guest. Many starts were proposed by a learned potential, and r²SCAN found every structure here, with a cutoff of 330 eV, coarse grids and a held total spin. Energies are single points at those structures, with a free spin and the program's search for lower electronic states, in r²SCAN, r²SCAN+rVV10 and PBEsol at 570 eV, and in HSE06 and DD-PBE0 at 510 eV. (The cutoffs are smooth, and the program's warnings quote their upper ends, 10% higher.) Another method may prefer another site, spin or path than r²SCAN's. DD-PBE0 is PBE0 with 1/ε∞ of exact exchange, here 0.18. A full shell with a wide gap was tested for a magnetic state only in r²SCAN. There is no spin–orbit coupling, and no thermal or zero-point term. A cell's highest filled and lowest empty Kohn–Sham levels are given where they lie at the guest, shifted for its images, which can put them outside the gap.", "cells": "The film is modelled by 6 periodic cells, with no surface, which were chosen from 8 for a low energy and a wide gap. First the learned potential PET-MAD-S 1.6 quenched them from the melt at a median rate of about 50 K/ps, with springs to keep hot anions from pairing. r²SCAN, in an earlier build of our DFT code, then aged each by keeping whichever of over 100 local disturbances lowered it, and r²SCAN+rVV10 relaxed it to zero stress. This record uses 3 of them.", "check_against_measurements": "We found no measured energy of solution or charge level to check these against. Ten ions' bonds in silica, two silicate glasses and As₂Se₃ were a mean of 3.7% from those in X-ray absorption, and mostly too long, which missed our mark of 3%. The measured ions have compensating charges nearby, which these lack, and six are in a glass of another composition.", "known_errors": "Cells scatter by a median 0.14 eV, and in 10 trials another seed's first search moved the stablest energy by a mean of 0.15 eV (each about 6% of a typical one), and at worst by 0.65 eV. In cells four times as large, 9 energies at charge +1 moved by a mean of 0.02 eV (about 1%), 16 at +2 by 0.10 eV (2%), and 10 at higher charges by 0.25 eV (5%), and at worst by 0.53 eV. About a tenth of charged sites have a potential that is centred away from the guest, and can be further off. VASP's r²SCAN, at the same structures, differed from 21 energies of solution by a mean of 0.04 eV (1.5%). A search twice as hard found a site over 0.1 eV lower for 16 of 81 charges, and ended that much higher for 3. Real films have rarer and deeper sites, and other defects, than a few small cells do, and their density may differ.", "film_alone": {"atoms_in_a_cell": {"O": 72, "Ti": 36}, "density_g_per_cm3": 3.83, "r²SCAN_permittivity_at_Γ_as_a_median_of_three_cells": {"static": 33.0, "optical": 5.44}, "gap_at_Γ_eV": {"r²SCAN": 3.01, "r²SCAN+rVV10": 3.01, "PBEsol": 2.63, "HSE06": 4.2, "DD-PBE0": 4.3}}, "definitions": "An energy of solution is that of moving one atom from its own crystal (fcc Ir, relaxed in each semilocal method on a dense mesh), or from the vacuum, to the lowest site found in a cell. Any electrons go to or from the middle of that method's gap. A real contact sets another Fermi level, and each eV higher adds the charge × 1 eV, so a negative energy needn't mean that the metal dissolves. A charge is the whole cell's, and needn't be the guest's oxidation state. Its images are corrected by Kumagai and Oba's scheme. Charges from −1 to +3 were tried. A learned potential relaxed over 100 starts in a cell, in its voids and its bonds, and at each charge r²SCAN relaxed the lowest few and some others. In cell 1 r²SCAN also started from low sites found there for Ge, In and Au. In cell 2 r²SCAN also started from low sites found there for Au, Li and Ga. In cell 3 r²SCAN also started from low sites found there for Au, Co and Mn. The guest replaces no atom, so a slow reaction with the film could end lower. A charge has values only if r²SCAN leaves no loose electron, hole or spin in the film in at least half of the cells, though the film's own bonds may take up or give a pair of electrons. A level under 0 or over the gap lies in a band. Two of the film's atoms count as bonded up to 0.33 Å over their covalent radii's sum, unless both are Si, Ge, B or P and they share two or more N, O or C neighbours. A bond is listed as broken or made only if their distance also changes by over 0.5 Å, and a metal's contacts with metals, Si or Ge aren't listed.", "stablest_charge_at_mid-gap": {"r²SCAN": "+3", "r²SCAN+rVV10": "+3", "PBEsol": "+3", "HSE06": "+3", "DD-PBE0": "+3"}, "its_mean_energy_of_solution_eV": {"from_its_crystal": {"r²SCAN": 0.08, "r²SCAN+rVV10": 0.01, "PBEsol": 0.4}, "from_the_free_atom": {"r²SCAN": -7.03, "r²SCAN+rVV10": -7.56, "PBEsol": -7.98, "HSE06": -6.84, "DD-PBE0": -6.77}}, "references'_moments_μB": {"the_free_atom": 3.0}, "mean_charge_levels_over_the_valence_edge_eV": {"r²SCAN": {"+3/+1": 2.13}, "r²SCAN+rVV10": {"+3/+1": 2.13}, "PBEsol": {"+3/+1": 1.8}, "HSE06": {"+3/+1": 2.89}, "DD-PBE0": {"+3/+1": 2.87}}, "methods_agree_on": {"the_stablest_charge": true, "the_sign_from_its_crystal": true, "the_sign_from_the_free_atom": true}, "by_charge": {"+1": {"mean_from_its_crystal_eV": {"r²SCAN": 1.34, "r²SCAN+rVV10": 1.27, "PBEsol": 1.36}, "mean_from_the_free_atom_eV": {"r²SCAN": -5.77, "r²SCAN+rVV10": -6.31, "PBEsol": -7.02, "HSE06": -5.25, "DD-PBE0": -5.32}, "r²SCAN_lowest_sites": {"cell 1": {"from_its_crystal_eV": 1.37, "film's_bonds_changed": "none", "neighbours_Å": "O 1.98, O 2.00, O 2.00, O 2.03, Ti 2.48", "guest's_Bader_charge_e": 0.71, "cell's_moment_μB": 0, "highest_filled_level": {"over_the_film's_valence_edge_eV": 1.59, "share_on_the_guest": 0.65}, "atoms_within_3.6_Å_of_the_guest_xyz": "O 1.13 -0.79 -1.42; O -0.13 -1.97 0.28; O -1.35 0.68 1.32; O 0.20 1.97 -0.46; Ti -1.73 -1.22 1.30; Ti -1.20 1.78 -1.72; Ti 2.94 -0.46 -0.80; Ti -1.25 2.52 1.38; Ti 0.19 -2.64 -1.69; O 2.86 1.27 -0.37; Ti 1.27 -2.41 1.59; O -0.63 0.40 -3.16; O -1.64 -1.78 -2.20; O -3.09 -1.16 0.11; O -0.12 -1.83 2.84; O 2.78 -1.87 0.47; O -2.72 0.73 -1.93; O 0.55 2.63 2.11; O -2.17 2.71 -0.33; Ti 1.97 2.66 -1.12"}, "cell 2": {"from_its_crystal_eV": 1.36, "charge_correction_in_that_eV": 0.01, "film's_bonds_changed": "none", "neighbours_Å": "O 1.96, O 2.01, O 2.03, O 2.04", "guest's_Bader_charge_e": 0.73, "cell's_moment_μB": 0, "highest_filled_level": {"over_the_film's_valence_edge_eV": 1.25, "share_on_the_guest": 0.6}, "atoms_within_3.6_Å_of_the_guest_xyz": "O -0.03 -1.84 0.68; O -0.17 1.96 -0.42; O 2.01 -0.12 -0.24; O -2.02 -0.23 0.07; Ti 1.74 1.89 -0.60; Ti 0.30 -1.21 2.49; Ti -2.19 1.31 1.13; Ti -1.73 -2.21 -0.22; O -1.42 -0.04 2.63; O 1.54 1.05 -2.37; O 1.78 2.29 1.34; O 0.89 0.56 3.19; Ti 2.54 -0.59 -2.18; O 2.19 -1.13 2.35; Ti -1.30 2.89 -1.64; O -1.73 -2.45 -1.95"}, "cell 3": {"from_its_crystal_eV": 1.27, "charge_correction_in_that_eV": 0.01, "film's_bonds_changed": "none", "neighbours_Å": "O 1.97, O 1.99, O 2.03, O 2.04, Ti 2.50", "guest's_Bader_charge_e": 0.76, "cell's_moment_μB": 0, "highest_filled_level": {"over_the_film's_valence_edge_eV": 1.44, "share_on_the_guest": 0.6}, "atoms_within_3.6_Å_of_the_guest_xyz": "O -1.45 -1.28 0.38; O -0.11 -0.20 -1.97; O 1.59 1.12 -0.57; O -0.03 0.72 1.90; Ti 0.18 1.79 -1.74; Ti -1.19 -0.76 2.23; Ti 2.73 -0.31 -0.08; O -1.56 2.16 -1.44; O 2.48 -0.18 1.79; O 2.06 -1.62 -1.65; O 0.53 -1.81 2.59; Ti 0.18 -1.87 -2.64; Ti 1.42 1.77 2.49; O -3.34 0.41 -0.44; Ti -2.92 -1.55 -0.87; O -2.84 0.13 2.10; O -1.55 -2.40 -2.09"}}}, "+2": {"mean_from_its_crystal_eV": {"r²SCAN+rVV10": 1.01, "PBEsol": 1.4}, "mean_from_the_free_atom_eV": {"r²SCAN": -6.02, "r²SCAN+rVV10": -6.57, "PBEsol": -6.97, "HSE06": -5.6, "DD-PBE0": -5.6}, "r²SCAN_lowest_sites": {"cell 1": {"from_its_crystal_eV": 1.09, "charge_correction_in_that_eV": 0.08, "film's_bonds_changed": {"broken": {"Ti–O": 2}, "made": {"Ti–O": 3}}, "neighbours_Å": "O 2.00, O 2.00, O 2.03, O 2.09, O 2.30", "guest's_Bader_charge_e": 1.13, "cell's_moment_μB": 1.0, "guest's_Hirshfeld_moment_μB": 0.68, "highest_filled_level": {"over_the_film's_valence_edge_eV": 1.2, "share_on_the_guest": 0.5}, "lowest_empty_level": {"over_the_film's_valence_edge_eV": 2.69, "share_on_the_guest": 0.39}, "atoms_within_3.6_Å_of_the_guest_xyz": "O 0.06 1.63 1.16; O -1.61 -0.53 1.07; O 1.51 0.90 -1.00; O -0.24 -1.68 -1.22; O 1.91 -1.21 0.41; Ti -1.61 -2.15 0.07; O -1.05 1.87 -1.85; Ti -1.13 2.72 0.10; Ti 1.25 -1.99 1.85; Ti 0.94 -1.42 -2.60; O 1.17 -0.46 2.89; O -0.41 -2.77 1.46; Ti 0.86 2.14 -2.22; Ti 1.48 1.57 2.39; O 0.43 0.27 -3.24; O -2.76 1.73 0.42; Ti 3.29 0.07 -0.43; O 3.04 0.81 1.49; Ti -2.88 0.46 2.00; O 0.45 3.43 -0.84"}, "cell 2": {"from_its_crystal_eV": 1.07, "charge_correction_in_that_eV": 0.14, "film's_bonds_changed": "none", "neighbours_Å": "O 2.00, O 2.07, O 2.07, O 2.09, O 2.49, O 2.60", "guest's_Bader_charge_e": 1.23, "cell's_moment_μB": 1.0, "guest's_Hirshfeld_moment_μB": 0.78, "highest_filled_level": {"over_the_film's_valence_edge_eV": 1.45, "share_on_the_guest": 0.7}, "atoms_within_3.6_Å_of_the_guest_xyz": "O -0.47 -0.74 -1.80; O 0.90 -1.85 0.24; O 0.30 0.69 1.93; O -0.38 2.01 -0.40; O 1.86 0.40 -1.61; O -1.88 -0.94 1.52; O 2.75 0.07 0.74; Ti -0.30 2.58 1.36; Ti 2.63 -1.26 -0.58; Ti 0.99 -0.61 -2.99; Ti 2.13 0.39 2.51; O -1.50 -2.90 -0.64; Ti -0.65 2.35 -2.29; O -2.04 1.88 1.89; Ti -1.79 0.21 2.89; O -2.15 1.26 -2.40; Ti 0.19 -3.52 0.25"}, "cell 3": {"charge_correction_in_that_eV": 0.1, "film's_bonds_changed": "none", "neighbours_Å": "O 1.94, O 1.95, O 1.97, O 2.00, Ti 2.50", "guest's_Bader_charge_e": 1.06, "cell's_moment_μB": 1.0, "guest's_Hirshfeld_moment_μB": 0.69, "highest_filled_level": {"over_the_film's_valence_edge_eV": 1.14, "share_on_the_guest": 0.58}, "lowest_empty_level": {"over_the_film's_valence_edge_eV": 1.91, "share_on_the_guest": 0.53}, "atoms_within_3.6_Å_of_the_guest_xyz": "O -1.43 -1.23 0.47; O -0.14 -0.25 -1.93; O 1.58 1.04 -0.55; O -0.09 0.66 1.89; Ti 0.18 1.77 -1.75; Ti -1.17 -0.83 2.44; Ti 2.81 -0.35 -0.05; O -1.55 2.14 -1.43; O 2.46 -0.22 1.80; O 2.03 -1.65 -1.60; Ti 0.16 -1.94 -2.62; O 0.52 -1.83 2.68; O -3.31 0.41 -0.37; Ti 1.41 1.73 2.52; Ti -2.92 -1.56 -0.80; O -1.55 -2.42 -2.03; O -2.84 0.06 2.19"}}}, "+3": {"mean_from_its_crystal_eV": {"r²SCAN": 0.08, "r²SCAN+rVV10": 0.01, "PBEsol": 0.4}, "mean_from_the_free_atom_eV": {"r²SCAN": -7.03, "r²SCAN+rVV10": -7.56, "PBEsol": -7.98, "HSE06": -6.84, "DD-PBE0": -6.77}, "r²SCAN_lowest_sites": {"cell 1": {"charge_correction_in_that_eV": 0.22, "film's_bonds_changed": {"broken": {"Ti–O": 3}, "made": {"Ti–O": 3}}, "neighbours_Å": "O 1.98, O 2.02, O 2.03, O 2.04, O 2.06, O 2.17", "guest's_Bader_charge_e": 1.52, "cell's_moment_μB": 0, "highest_filled_level": {"over_the_film's_valence_edge_eV": 0.93, "share_on_the_guest": 0.51}, "atoms_within_3.6_Å_of_the_guest_xyz": "O 1.58 0.86 -0.83; O 0.17 1.51 1.34; O 1.52 -1.17 0.66; O -1.63 -0.61 1.06; O -0.41 -1.73 -1.03; O -1.03 1.43 -1.27; Ti -1.14 2.60 0.42; Ti 0.84 -1.56 -2.35; Ti -1.82 -2.37 0.34; Ti 0.85 2.10 -2.01; O 0.40 0.14 -3.01; Ti 1.13 -2.13 2.12; Ti 3.26 0.01 -0.22; O -2.80 1.65 0.72; O 1.11 -0.57 3.14; Ti 1.52 1.45 2.66; O -0.53 -2.87 1.74; O 0.38 3.34 -0.66; O 2.54 -1.40 -1.82; O 3.01 0.65 1.72"}, "cell 2": {"from_its_crystal_eV": -0.13, "charge_correction_in_that_eV": 0.24, "film's_bonds_changed": "none", "neighbours_Å": "O 1.99, O 2.03, O 2.05, O 2.07, O 2.11, O 2.19", "guest's_Bader_charge_e": 1.56, "cell's_moment_μB": 0, "highest_filled_level": {"over_the_film's_valence_edge_eV": 1.07, "share_on_the_guest": 0.62}, "atoms_within_3.6_Å_of_the_guest_xyz": "O -0.52 -0.71 -1.79; O 0.95 -1.78 0.22; O 1.59 0.30 -1.26; O 0.42 0.79 1.87; O -0.34 2.05 -0.37; O -1.63 -0.75 1.24; O 2.87 0.09 0.78; Ti -0.22 2.72 1.35; Ti 2.75 -1.22 -0.58; Ti 1.00 -0.56 -2.92; Ti -1.63 0.28 2.79; O -1.44 -2.87 -0.66; O -1.93 2.00 1.91; Ti -0.55 2.45 -2.25; Ti 2.22 0.46 2.51; O -2.05 1.36 -2.41; Ti 0.25 -3.45 0.26"}, "cell 3": {"charge_correction_in_that_eV": 0.17, "film's_bonds_changed": {"broken": {"Ti–O": 2}, "made": {"Ti–O": 1}}, "neighbours_Å": "O 1.99, O 2.02, O 2.03, O 2.06, O 2.06, O 2.07", "guest's_Bader_charge_e": 1.53, "cell's_moment_μB": 0, "highest_filled_level": {"over_the_film's_valence_edge_eV": 0.95, "share_on_the_guest": 0.53}, "atoms_within_3.6_Å_of_the_guest_xyz": "O -1.34 -1.46 0.14; O -1.68 1.05 -0.39; O -0.41 -0.50 -1.93; O 1.27 1.43 -0.75; O 1.66 -1.12 0.52; O 0.36 0.35 2.01; Ti -2.22 -0.67 -1.41; Ti 0.74 0.77 -2.76; Ti 0.85 -1.49 2.42; Ti 2.94 0.44 -0.25; O 2.24 -0.40 -2.15; Ti -2.57 -1.35 1.53; O -0.75 -2.46 2.21; O -0.29 2.33 -2.50; O 2.89 1.23 1.52; Ti 0.76 3.29 -1.09; O -3.02 0.57 1.85"}}}}, "charges_with_no_value": {"−1": "In r²SCAN an electron lies in the film, away from the guest, in most or all of the cells.", "0": "In r²SCAN an electron lies in the film, away from the guest, in most or all of the cells."}, "run_times": ["the guest's starting places, by geometry alone, 3 runs: 7 s each on 4 vCPUs (Intel Xeon).", "relaxations with a learned potential, and not DFT, 30 runs (109 atoms): 5 to 23 s each on one shared H100.", "relaxations at each charge, in r²SCAN at the searches' cutoff, in our DFT code, 3 runs (109 atoms): 167 to 190 s each on one H100.", "relaxations at each charge, in r²SCAN at the searches' cutoff, in our DFT code, 10 runs (109 atoms): 296 to 1,290 s each on 4 vCPUs (AMD EPYC, AMD EPYC 9755).", "single points in r²SCAN, then r²SCAN+rVV10, then PBEsol, with the search for lower states, in our DFT code, 12 runs (108 to 109 atoms): 77 to 369 s each on 8 vCPUs (AMD EPYC, AMD EPYC 9755).", "single points in HSE06, then DD-PBE0, with the search for lower states, in our DFT code, 3 runs (108 atoms): 14 to 15 s each on one H200.", "relaxations of the film with the guest taken out, in r²SCAN at the searches' cutoff, in our DFT code, 3 runs (108 atoms): 155 to 191 s each on 4 vCPUs (AMD EPYC 9755).", "single points in r²SCAN, with the search for lower states, in our DFT code, 2 runs (108 atoms): 70 to 145 s each on 8 vCPUs (AMD EPYC 9755).", "single points in HSE06, then DD-PBE0, with the search for lower states, in our DFT code, 5 runs (109 atoms): 26 to 34 s each on one H100.", "single points in HSE06, then DD-PBE0, with the search for lower states, in our DFT code, 4 runs (109 atoms): 808 to 1,472 s each on 16 vCPUs (AMD EPYC 9755, Intel Xeon 6975P-C).", "the free atom in r²SCAN, in our DFT code (1 atoms): 272 s on 8 vCPUs (AMD EPYC).", "the free atom in r²SCAN+rVV10, in our DFT code (1 atoms): 353 s on 8 vCPUs (AMD EPYC).", "the free atom in PBEsol, in our DFT code (1 atoms): 389 s on 8 vCPUs (AMD EPYC).", "the free atom in HSE06, in our DFT code (1 atoms): 138 s on 8 vCPUs (AMD EPYC).", "the free atom in DD-PBE0, in our DFT code (1 atoms): 111 s on 8 vCPUs (AMD EPYC).", "the guest's own crystal, relaxed in r²SCAN, in our DFT code (1 atoms): 13 s on 8 vCPUs (AMD EPYC).", "the guest's own crystal, relaxed in r²SCAN+rVV10, in our DFT code (1 atoms): 15 s on 8 vCPUs (AMD EPYC).", "the guest's own crystal, relaxed in PBEsol, in our DFT code (1 atoms): 10 s on 8 vCPUs (AMD EPYC)."]}